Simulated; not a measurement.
{"film": "amorphous InGaZnO₄", "defect": "one added H", "method": "Plane-wave PAW DFT in VASP 6.6.1, with the potentials In_d, Ga_d_GW, Zn, O and H, at 450 eV, in a periodic amorphous cell of about 72 metal atoms, made self-consistent at the one k-point (¼, ¼, ¼). Each run begins with a rough one in PBEsol, which in a charged cell gives a BRMIX warning, as it starts from neutral atoms. Every run is a single point at a structure that r²SCAN relaxed in our DFT code, in a cell that a learned potential had quenched. A defect's structure is a minimum from a search about one site. It needn't be the lowest there, nor its charge the stable one. The cell has one defect for about 100 O, and a uniform background cancels any charge. Its O are matched to the perfect film's by the least movement, which also names any vacant site, and a distance from the defect is from the nearest of that site and its H. r²SCAN and LAK are meta-GGAs, and HSE06 is a screened hybrid. A shift is a core electron's binding energy, as XPS sees it, less its element's mean in the perfect cell. An initial-state shift has no hole, and is that of the depth of r²SCAN's 1s level, for the metals too. A shift with the hole comes from the cost in total energy of taking an electron from one atom's O 1s, In 3d, Ga 2p or Zn 2p shell and out of the cell, while the valence electrons relax, without spin, and the atoms and the other core electrons are held. That cost less the 1s level's depth is set against its mean over eight O, or two atoms of that metal, drawn at random from the perfect cell, and the difference is added to the initial-state shift. A defect's cell is aligned with the perfect one on the levels of the half of the atoms that lie furthest from the defect. The atoms described are any hydroxyl's O, the nearest metal to any H on metal and, where electrons are trapped, the nearby metal or pair of metals whose spheres gain most s electrons in r²SCAN. Beside an H, those must also match the metals that hold the electrons in our DFT code. If that leaves no O or no metal, the most changed one is added, which is that within 4 Å whose 1s level the defect moves most, up or down. In, Ga and Zn count as bonded to O within 2.65, 2.35 and 2.5 Å, and to H within 2.45, 2.2 and 2.25, and H to O within 1.3.", "film's_making": "The film is modelled by 8 cubic, periodic and stoichiometric cells of 168 atoms, with no surface and no hydrogen of their own. A learned potential cooled each from a melt, at 10 K/ps from 1,900 to 700 K, at no pressure. r²SCAN relaxed the cells to zero pressure, though a cube keeps a shear stress of about 1 GPa, and aged them: it put a vacancy (neutral, and +2) or a proton at each O, or a hydride beside each metal atom, relaxed, undid that and relaxed again, and kept any form that was over 0.04 eV lower with no O–O or metal–metal bond. A wider search can still find lower ones. A sputtered or ALD film isn't made so, and its structure may differ.", "known_errors": "An initial-state shift can have the wrong sign beside a defect: in our first 450 or so defects, r²SCAN's hole added 0.4 to 1.0 eV at a hydroxyl, and took 0.3 to 1.0 eV from a metal with trapped electrons, 0.2 ± 0.1 from a hydride's metal and 0.1 ± 0.2 from an O beside a vacancy. Beside a charged defect that was alone, with no free carriers, the shifts would be roughly 0.2 eV higher for each positive charge and lower for each negative one, which can be 100% of them, and that isn't added. The few drawn atoms leave the zero of the shifts with a hole unsure by about 0.04 eV, or 8% of a shift of 0.5 eV. In five defects' cells, a cutoff of 600 eV or four k-points moved r²SCAN's shifts by at most 0.01 eV, or 2% of their mean size. Between gases, such shifts were within about 5% of those of PySCF with all electrons, though each metal had only two or three gases. No larger cell was tried, and no second code has repeated a film.", "lab_check": "Against hydroxyls' measured O 1s shifts in eight crystalline hydroxides and oxyhydroxides, r²SCAN's were 14% (0.16 eV) off on average, mostly too small, which passes our bar of 25%. LAK's and HSE06's were 12% off. In amorphous InGaZnO₄, ZnGa₂O₄ and ZnAl₂O₄, seven separations of O 1s from a metal's line, less the same in that metal's own oxide, were 92% (0.23 eV) off in r²SCAN, which misses that bar, though the sources themselves scatter by 0.1 to 0.3 eV. The shifts of metal–metal bonds in GaSe and InSe had the right sign and were 33% too small, but are too few for a test. No shift at a vacancy or a hydride was checked.", "series": "XPS shifts: added H atoms in amorphous InGaZnO₄", "cell": {"name": "cell 2, site 136", "atoms_with_no_defect": "In24 Ga24 Zn24 O96", "side_Å": 12.93, "film's_density_g/cm³": 5.84}, "charge": "−1", "hydrogen_is": "H on metal", "atoms_within_4_Å_of_the_defect_or_described_below,_by_their_numbers_in_this_cell,_xyz_in_Å": "H 168: 0.00 0.00 0.00; Ga 40: -0.26 1.01 1.34; Zn 52: 1.54 -0.73 -0.32; O 123: -0.04 -0.38 2.53; O 86: -0.09 2.62 -0.40; O 160: 2.11 0.58 -1.67; O 103: -2.03 1.61 1.34; O 84: 2.75 -0.26 1.09; O 136: -0.67 -2.90 0.46; O 162: -1.99 0.67 -2.15; Ga 31: 1.31 2.24 -1.58; O 89: 1.10 2.10 1.94; O 121: 1.39 -2.13 -1.72; In 22: -2.15 2.36 -0.81; Ga 35: 1.73 -0.84 2.80; Ga 32: -0.14 -3.15 -1.27; Zn 51: -2.38 -2.27 1.20; Zn 62: 2.93 1.67 1.45; O 133: -3.59 -1.07 0.16; In 7: 1.90 -0.75 -3.28; Ga 26: 0.95 3.69 0.92; Ga 27: -0.99 1.17 -3.62; O 102: 2.42 3.11 -0.20; O 73: 0.43 2.27 -3.24", "about_this_form": ["This form is a minimum in r²SCAN, but not in HSE06. Relaxing it in HSE06 in our DFT code led to another structure, with a move of 0.7 Å. All values here, HSE06's included, are at r²SCAN's structure.", "This form came from a search for H on metal, which usually isn't the lowest at this charge: in r²SCAN a hydroxyl beside a metal–metal bond is often lower."], "atoms": [{"line": "O 1s of atom 102", "is": "the most changed O within 4 Å", "neighbours_(and_how_many_O_each_metal_has)": "Ga at 1.94 Å (6 O), Ga at 1.96 Å (5 O), Ga at 1.97 Å (5 O), Zn at 2.25 Å (4 O)", "from_the_defect_Å": 3.95, "in_the_perfect_film": "Ga at 1.85 Å (4 O), Ga at 1.88 Å (5 O), Ga at 1.90 Å (4 O)", "moved_from_there_Å": 0.53, "initial-state_shift_in_r²SCAN_eV": -0.17, "of_which_the_change_from_the_perfect_film_eV": -0.67, "shift_with_the_hole_eV": {"r²SCAN": -0.01, "LAK": -0.02, "HSE06": 0.0}}, {"line": "Ga 2p of atom 40", "is": "the nearest metal to an H on metal", "neighbours": "O at 1.84, 1.85 and 1.87 Å; H at 1.69 Å; nearest metal Ga at 2.97 Å", "from_the_defect_Å": 1.69, "in_the_perfect_film": "O at 1.82, 1.84, 1.84 and 1.87 Å; nearest metal Ga at 3.08 Å", "moved_from_there_Å": 0.39, "initial-state_shift_in_r²SCAN_eV": -0.03, "of_which_the_change_from_the_perfect_film_eV": 0.04, "shift_with_the_hole_eV": {"r²SCAN": -0.22, "LAK": -0.22, "HSE06": -0.23}}], "other_atoms_within_4_Å": {"columns": "the atom (and its neighbours), its distance from the defect in Å, its initial-state shift in r²SCAN, and the change in that from the perfect film, in eV", "rows": ["Zn 52 (3 O and 1 H, was 4 O) 1.74 0.61 0.16", "O 123 (Ga2Zn) 2.56 -0.41 -0.50", "O 86 (InGa2) 2.65 -0.10 -0.20", "O 160 (InGa2Zn) 2.75 -0.02 -0.21", "O 103 (InGa2) 2.91 0.23 0.17", "O 84 (InGaZn2) 2.97 0.13 -0.09", "O 136 (GaZn2) 3.01 0.04 0.09", "O 162 (InGaZn) 3.01 -0.10 0.28", "Ga 31 (5 O, was 4 O) 3.04 -0.06 -0.12", "O 89 (Ga2Zn) 3.06 -0.64 -0.42", "O 121 (InGaZn2, was InGaZn) 3.07 0.59 0.32", "In 22 (6 O) 3.29 -0.27 -0.16", "Ga 35 (5 O) 3.39 -0.06 -0.18", "Ga 32 (4 O) 3.40 -0.02 0.12", "Zn 51 (4 O) 3.50 -0.01 0.10", "Zn 62 (4 O) 3.67 -0.01 -0.28", "O 133 (InGaZn) 3.75 0.01 -0.01", "In 7 (5 O) 3.87 0.60 0.13", "Ga 26 (6 O, was 5 O) 3.92 0.01 -0.31", "Ga 27 (4 O) 3.93 -0.02 0.00", "O 73 (InGa2) 3.98 -0.07 -0.32"]}, "initial-state_shifts_in_r²SCAN_of_the_cell's_96_O": {"mean_change_from_the_perfect_film_of_the_12_within_4_Å_eV": -0.13, "greatest_eV": {"here": 0.8, "at_the_same_sites_in_the_perfect_film": 0.64}, "number_over_+0.8_eV": {"here": 1, "at_the_same_sites_in_the_perfect_film": 0}}, "rough_addition_to_the_shifts_beside_the_defect_if_it_were_alone,_with_no_background_or_free_carriers,_as_a_point_charge_in_the_film's_calculated_static_permittivity_eV": -0.2, "mean_seconds_for_one_hole_on_16_vCPUs,_with_the_last_two_starting_from_r²SCAN's_orbitals": {"the start in PBEsol": 231, "r²SCAN": 376, "LAK": 446, "HSE06": 2426}, "run_times": ["r²SCAN ground state, with core levels and field gradients, in VASP, 2 runs (168 to 169 atoms): 518 to 1,333 s each on 16 vCPUs (AMD EPYC).", "single points with a core hole in r²SCAN, then LAK, then HSE06, in VASP, 2 runs (169 atoms): 2,524 to 4,439 s each on 16 vCPUs (AMD EPYC, Intel Xeon).", "LAK ground state, with core levels and field gradients, in VASP (169 atoms): 624 s on 16 vCPUs (Intel Xeon).", "HSE06 ground state, with core levels and field gradients, in VASP (169 atoms): 3,368 s on 16 vCPUs (Intel Xeon)."]}